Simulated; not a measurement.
{"subject": "A step of wet etching: the Ga–O bond of Ga(OH)₂(H₂O)–OIn(OH)₂(H₂O), attacked in water by F⁻, with 3 further water molecules", "context": "The cluster is a free molecule that stands for one site of an oxide of In, Ga, Zn or Sn, such as IGZO or ITO, with no lattice to hold it. A metal starts with at most four neighbours here, fewer than it has in many solids, and so may react far more easily than its film. Its levels include its uptake of water, which is taken to be fast, so they aren't like for like with a nonmetal's. It can take up only the case's own few waters, which it shares with any second metal, so it may still have too few. The etchant is met in ammonium fluoride and buffered HF. Clusters and etchants are crossed systematically, so this needn't be a workable etch, and one step's rate isn't a film's etch rate.", "cluster_smiles": "[OH][In]([OH])(<-[OH2])[O:2][Ga:1]([OH])([OH])<-[OH2]", "etchant_smiles": "[F-:3]", "numbered_atoms": "1 is the centre, 2 leaves it, and 3 or an atom like it attacks. Protons on N, O, S and halogens are free to move, so the names are of the starting forms.", "total_charge": -1, "method": {"search": "A learned potential (OrbMol-v2), with a correction for the solvent that we fitted to DFT, searched at random for the complexes, intermediates and saddles, with protons passing directly or by way of the other molecules. It kept only paths on which the named etchant breaks the named bond, though a water may bind the centre too, and which leave the cluster's other bonds whole. So an attack by another of the molecules, on another bond or on a capping group may be faster. It also left out structures with a further bridge to a metal, which can be much lower. Most of that search ran on a quicker network that we taught to copy the potential, which then refined the lowest. A second search tried more of the waters on each metal, and other ways of sharing them and their protons, at the minima and saddles of the likelier paths, and a third did so again at those that then seemed to decide the barrier. DFT converged those that seemed clearly lower, and ωB97M-V chose among them. B3LYP-D4 binds each of a metal's ligands about 10 kJ/mol more weakly than ωB97M-V. That, and its liking for H₃O⁺, were then allowed for in choosing those forms, the paths and the side wells. All structures are closed shells, so no path by way of radicals, or of the solid's own electrons and holes, was searched.", "structures_and_vibrations": "B3LYP-D4 in PySCF, in a C-PCM continuum of water with SMD's radii (but at least 2 Å for metals), then converged the lowest candidates, followed each saddle downhill to both its ends by relaxations in short steps, and gave the vibrations, by differences of its forces. Its basis is def2-SVP on H to F, and def2-TZVP on heavier atoms without the main groups' f functions, with diffuse functions on N, chalcogens and halogens. Every structure, vibration and energy here is from DFT or beyond. ", "energies": "Final energies are single points by PySCF, in the def2-TZVPD basis with density fitting, in SMD's continuum of water at 25 °C, with SMD18's radii for Br and I and at least 2 Å for each metal. Elements past Kr have def2's scalar-relativistic core potentials, and there is no other relativity, no spin–orbit coupling and no counterpoise correction. The second continuum is C-PCM, with 1.2 times the van der Waals radii (1.32 Å for H, and at least 2.4 Å for metals) and no surface tensions. The values in a vacuum are on the same structures. There most ions with two or more negative charges don't bind their last electrons, which only the basis holds in. CCSD(T) is a composite estimate of its basis limit in a vacuum, with ωB97M-V's solvation energy added: Hartree–Fock in quadruple zeta, MP2's correlation extrapolated from triple and quadruple zeta (both by PySCF), and Psi4's DLPNO-CCSD(T) less its local MP2 in triple zeta, with its normal cut-offs, but for a tight one on pairs and looser ones on triples. The bases are jun-cc-pV(n+d)Z for H, B to F and Al to Cl, cc-pwCVnZ for the d block, and aug-cc-pwCVnZ less its highest diffuse shell for the heavier p block, with core potentials from Cu on. The d block's outer cores and the heavier p block's d shells are correlated, and other cores are frozen. On 14 small reactions of ours, the local approximation was 0.014 eV (0.6% of their mean size) from canonical CCSD(T) on average, and at most 0.04 eV (3%), and bound every complex a little too weakly.", "charges_and_bond_orders": "Charges, Wiberg's bond orders (both in intrinsic atomic orbitals) and frontier levels are ωB97M-V's in SMD. Atoms are numbered by their lines in that point's own structure, and angles are in degrees.", "free_energies": "A free energy adds to each method's energy the zero-point and thermal terms of a rigid rotor and harmonic oscillator, with Grimme's free-rotor entropy for soft modes, at 1 mol/L. Each state is the lowest arrangement that was found for it, with no symmetry number or entropy of conformers, so values are for one bond. Changes of conformer and of hydrogen bonds, the moves of protons away from an intermediate's centre or within the reactants' and products' complexes, and a metal's uptake of water are all taken to be fast.", "barriers_and_rates": "The barrier is the largest rise in free energy along the path, from the separate reactants, their complex, or any intermediate that is reached before that rise's top. B3LYP-D4, with estimated thermal terms, judges which minima off the path are so reached. But where such a minimum seemed deep enough to raise the barrier, and its way in lay within about 30 kJ/mol of that top, ωB97M-V at 25 °C settles it for all methods. Every method's barrier is along the path that is lowest by ωB97M-V, which needn't be its own lowest. Rates are Eyring's, with no tunnelling or recrossing. The continuum is that of pure water at 25 °C at every temperature, which is a rough stand-in for a hot or concentrated bath, and its own entropy is counted in the energy. Bringing molecules together costs a gas's entropy here, so a barrier from the separate reactants probably grows too fast with temperature, by roughly 15 kJ/mol in 100 K, and these rates give no reliable activation energy."}, "known_errors": "These calculations missed their check against measurements, in every method. On 31 measured rates of molecules in water, ωB97M-V's barriers are 13 kJ/mol (17%) off on average, which is over a hundredfold in rate. It orders 49 of 53 clearly different pairs of molecules' rates rightly, but its differences are about as far off as the measured ones are large. Against 19 etch rates of Si, Ge and their compounds, each taken as one site's barrier, it's 27 kJ/mol (30%) off, and orders only 16 of 21 clear pairs rightly, so it doesn't predict selectivities. Its 22 activation energies are 30 kJ/mol (51%) too low on average. No molecule tested an oxidation, fluoride's attack on Si, or any bond of Si or Ge but Si–O, and nothing tested HfO₂, ZrO₂, a low-k film or any III–V compound but AlN. For metals, ωB97M-V's barriers are 15 kJ/mol (29%) too low on average for eight exchanges on dissolved Al and Ga. Against nine etch rates of metals' oxides they are 44 (54%) too low, and order only 8 of 14 clear pairs rightly. In our own tests, three new searches in place of the one, with an earlier and less thorough way of following them up, moved 102 barriers by 4 kJ/mol (6%) on average, 13 of them by over 10, and by at most 26. Converging and vibrating the structures again in a triple-zeta basis on every atom moved 21 smaller cases' barriers by 1.2 kJ/mol (1.4%) on average, and by at most 4. The forces leave out the grid's response. Adding it, on a finer grid, moved 34 structures' free energies by 0.3 kJ/mol on average (0.4% of a typical barrier), and by at most 3.", "separate_reactants": {"about": "The zero of every level is the cluster alone at 1 mol/L, and the etchant together with its waters at 1 mol/L, each in the continuum. The cluster's form has OH(Ga) and OH(Ga)(In) in place of the named form's O(Ga)(In) and OH₂(Ga), since none was found that is clearly lower by ωB97M-V. Its metal has taken up no more water there, so the other levels include any that it then binds.", "cluster": {"centre": "Ga2", "centre's_charge": 1.39, "centre's_neighbours": [{"atoms": "Ga2–O5", "group": "OH(In), which leaves", "length_ang": 1.93, "bond_order": 0.48, "charge": -0.87, "hydrogen_bonds_accepted": 0}, {"atoms": "Ga2–O1", "group": "OH", "length_ang": 1.85, "bond_order": 0.65, "charge": -0.91, "hydrogen_bonds_accepted": 1, "angle_from_the_leaving_atom": 103}, {"atoms": "Ga2–O3", "group": "OH", "length_ang": 1.869, "bond_order": 0.61, "charge": -0.88, "hydrogen_bonds_accepted": 1, "angle_from_the_leaving_atom": 99}, {"atoms": "Ga2–O4", "group": "OH", "length_ang": 1.834, "bond_order": 0.71, "charge": -0.93, "hydrogen_bonds_accepted": 0, "angle_from_the_leaving_atom": 111}], "highest_filled_eV": -10.788, "lowest_empty_eV": -0.016}, "etchant_with_its_waters": {"molecules": "F⁻ + 3 H₂O", "highest_filled_eV": -11.043, "imaginary_modes_counted_as_real_per_cm": ["44i"]}}, "mechanism": "binding first: the metal takes a new group, beside its waters or in place of one, and the bond breaks afterwards", "lowest_path_found": [{"point": "the reactants' complex", "molecules": "GaInH₁₂O₉ + F⁻ + H₂O", "free_energy_at_25_C_kJ_per_mol": {"ωB97M-V": -33.9, "PBE0-D3(BJ)": -25.0, "r²SCAN-D4": -45.4, "LC-ωPBE-D3(BJ)": -25.3, "ωB97M-V in C-PCM": -59.7}, "energy_without_thermal_terms_by_ωB97M-V_kJ_per_mol": -111.0, "centre": "Ga6", "centre's_charge": 1.37, "centre's_neighbours": [{"atoms": "Ga6–O5", "group": "OH(In), which leaves", "length_ang": 1.877, "bond_order": 0.56, "charge": -0.88, "hydrogen_bonds_accepted": 0}, {"atoms": "Ga6–O7", "group": "OH", "length_ang": 1.871, "bond_order": 0.6, "charge": -0.89, "hydrogen_bonds_accepted": 1, "angle_from_the_leaving_atom": 103}, {"atoms": "Ga6–O8", "group": "OH", "length_ang": 1.872, "bond_order": 0.6, "charge": -0.89, "hydrogen_bonds_accepted": 1, "angle_from_the_leaving_atom": 104}, {"atoms": "Ga6–O9", "group": "OH", "length_ang": 1.84, "bond_order": 0.71, "charge": -0.93, "hydrogen_bonds_accepted": 0, "angle_from_the_leaving_atom": 108}]}, {"point": "saddle 1", "what": "Between the two ends of its descents, Ga6–F10 forms.", "unstable_mode_per_cm": "86i", "that_mode_mostly_changes": ["Ga6–F10"], "free_energy_at_25_C_kJ_per_mol": {"ωB97M-V": -12.5, "PBE0-D3(BJ)": 1.7, "r²SCAN-D4": -23.2, "LC-ωPBE-D3(BJ)": 0.2, "ωB97M-V in C-PCM": -35.6}, "energy_without_thermal_terms_by_ωB97M-V_kJ_per_mol": -94.8, "centre": "Ga6", "centre's_charge": 1.33, "centre's_neighbours": [{"atoms": "Ga6–O5", "group": "OH(In), which leaves", "length_ang": 1.905, "bond_order": 0.51, "charge": -0.86, "hydrogen_bonds_accepted": 0}, {"atoms": "Ga6–O7", "group": "OH", "length_ang": 1.887, "bond_order": 0.59, "charge": -0.9, "hydrogen_bonds_accepted": 1, "angle_from_the_leaving_atom": 98}, {"atoms": "Ga6–O8", "group": "OH", "length_ang": 1.873, "bond_order": 0.59, "charge": -0.9, "hydrogen_bonds_accepted": 1, "angle_from_the_leaving_atom": 110}, {"atoms": "Ga6–O9", "group": "OH", "length_ang": 1.848, "bond_order": 0.69, "charge": -0.95, "hydrogen_bonds_accepted": 0, "angle_from_the_leaving_atom": 115}, {"atoms": "Ga6–F10", "group": "F", "length_ang": 2.597, "bond_order": 0.14, "charge": -0.71, "hydrogen_bonds_accepted": 1, "angle_from_the_leaving_atom": 81}]}, {"point": "intermediate 1", "what": "an intermediate with the bond whole, and a new group other than water on the metal", "molecules": "GaInH₁₂O₉F⁻ + H₂O", "free_energy_at_25_C_kJ_per_mol": {"ωB97M-V": -33.6, "PBE0-D3(BJ)": -16.1, "r²SCAN-D4": -44.1, "LC-ωPBE-D3(BJ)": -18.9, "ωB97M-V in C-PCM": -63.4}, "energy_without_thermal_terms_by_ωB97M-V_kJ_per_mol": -111.7, "centre": "Ga6", "centre's_charge": 1.32, "centre's_neighbours": [{"atoms": "Ga6–O5", "group": "OH(In), which leaves", "length_ang": 2.018, "bond_order": 0.4, "charge": -0.88, "hydrogen_bonds_accepted": 0}, {"atoms": "Ga6–O7", "group": "OH", "length_ang": 1.916, "bond_order": 0.51, "charge": -0.84, "hydrogen_bonds_accepted": 2, "angle_from_the_leaving_atom": 86}, {"atoms": "Ga6–O8", "group": "OH", "length_ang": 1.879, "bond_order": 0.64, "charge": -0.96, "hydrogen_bonds_accepted": 0, "angle_from_the_leaving_atom": 90}, {"atoms": "Ga6–O9", "group": "OH", "length_ang": 1.903, "bond_order": 0.56, "charge": -0.88, "hydrogen_bonds_accepted": 1, "angle_from_the_leaving_atom": 90}, {"atoms": "Ga6–F10", "group": "F", "length_ang": 1.944, "bond_order": 0.45, "charge": -0.71, "hydrogen_bonds_accepted": 0, "angle_from_the_leaving_atom": 176}]}, {"point": "saddle 2", "what": "Between the two ends of its descents, Ga6–O5 breaks.", "unstable_mode_per_cm": "56i", "that_mode_mostly_changes": ["O5–Ga6"], "free_energy_at_25_C_kJ_per_mol": {"ωB97M-V": -7.8, "PBE0-D3(BJ)": 4.4, "r²SCAN-D4": -18.0, "LC-ωPBE-D3(BJ)": 4.6, "ωB97M-V in C-PCM": -36.4}, "energy_without_thermal_terms_by_ωB97M-V_kJ_per_mol": -81.3, "centre": "Ga6", "centre's_charge": 1.38, "centre's_neighbours": [{"atoms": "Ga6–O5", "group": "OH(In), which leaves", "length_ang": 3.035, "bond_order": 0.07, "charge": -0.9, "hydrogen_bonds_accepted": 2}, {"atoms": "Ga6–O7", "group": "OH", "length_ang": 1.868, "bond_order": 0.6, "charge": -0.88, "hydrogen_bonds_accepted": 1, "angle_from_the_leaving_atom": 82}, {"atoms": "Ga6–O8", "group": "OH", "length_ang": 1.844, "bond_order": 0.68, "charge": -0.96, "hydrogen_bonds_accepted": 0, "angle_from_the_leaving_atom": 68}, {"atoms": "Ga6–O9", "group": "OH", "length_ang": 1.864, "bond_order": 0.6, "charge": -0.88, "hydrogen_bonds_accepted": 1, "angle_from_the_leaving_atom": 76}, {"atoms": "Ga6–F10", "group": "F", "length_ang": 1.849, "bond_order": 0.54, "charge": -0.66, "hydrogen_bonds_accepted": 0, "angle_from_the_leaving_atom": 171}]}, {"point": "the products' complex", "molecules": "InH₇O₅ + GaH₃O₃F⁻ + 2 H₂O", "free_energy_at_25_C_kJ_per_mol": {"ωB97M-V": -11.2, "PBE0-D3(BJ)": -11.8, "r²SCAN-D4": -24.3, "LC-ωPBE-D3(BJ)": -4.5, "ωB97M-V in C-PCM": -41.9}, "energy_without_thermal_terms_by_ωB97M-V_kJ_per_mol": -93.0, "centre": "Ga6", "centre's_charge": 1.38, "centre's_neighbours": [{"atoms": "Ga6–O5", "group": "OH(In), which leaves", "length_ang": 4.124, "bond_order": 0, "charge": -0.94, "hydrogen_bonds_accepted": 1}, {"atoms": "Ga6–O7", "group": "OH", "length_ang": 1.835, "bond_order": 0.68, "charge": -0.92, "hydrogen_bonds_accepted": 1}, {"atoms": "Ga6–O8", "group": "OH", "length_ang": 1.859, "bond_order": 0.63, "charge": -0.91, "hydrogen_bonds_accepted": 1}, {"atoms": "Ga6–O9", "group": "OH", "length_ang": 1.867, "bond_order": 0.61, "charge": -0.88, "hydrogen_bonds_accepted": 1}, {"atoms": "Ga6–F10", "group": "F", "length_ang": 1.849, "bond_order": 0.54, "charge": -0.66, "hydrogen_bonds_accepted": 0}]}], "barrier": {"at_25_C_kJ_per_mol": {"ωB97M-V": 26.1, "PBE0-D3(BJ)": 29.4, "r²SCAN-D4": 27.4, "LC-ωPBE-D3(BJ)": 29.9, "ωB97M-V in C-PCM": 27.0}, "range_over_the_methods_kJ_per_mol": 3.8, "that_range_as_percent_of_ωB97M-V's_barrier": 15, "by_ωB97M-V_it_runs": "from the reactants' complex to saddle 2", "its_parts_by_ωB97M-V_kJ_per_mol": {"energy_in_a_vacuum": -10.4, "the_continuum": 40.1, "zero_point_energy": -4.1, "thermal_enthalpy": 0.5, "minus_T_times_entropy": -0.1}, "the_same_rise_by_the_structures'_B3LYP-D4_kJ_per_mol": 33.0}, "rates": [{"celsius": 25, "barrier_by_ωB97M-V_kJ_per_mol": 26.1, "log10_of_the_rate_per_second_with_1_mol_per_L_of_etchant": {"ωB97M-V": 8.2, "PBE0-D3(BJ)": 7.6, "r²SCAN-D4": 8.0, "LC-ωPBE-D3(BJ)": 7.6, "ωB97M-V in C-PCM": 8.1}}, {"celsius": 80, "barrier_by_ωB97M-V_kJ_per_mol": 26.1, "log10_of_the_rate_per_second_with_1_mol_per_L_of_etchant": {"ωB97M-V": 9.0, "PBE0-D3(BJ)": 8.5, "r²SCAN-D4": 8.8, "LC-ωPBE-D3(BJ)": 8.4, "ωB97M-V in C-PCM": 8.9}}], "net_reaction": {"about": "That bond's reaction with the neutral reagent, between separate molecules in the continuum with no explicit water, each at 1 mol/L but for water, which is pure. The form of [OH][Ga]([OH])(<-[OH2])[O][In]([OH])([OH])<-[OH2] that is used has OH(Ga) and OH(Ga)(In) in place of the named form's O(Ga)(In) and OH₂(Ga), since none was found that is clearly lower by ωB97M-V. Against eight measured equilibria, ωB97M-V's net reactions are 28 kJ/mol (109%) too favourable for the four in which HF replaces a borate's OH, and 6 (47%) off on average for the rest. Against the NBS tables (Wagman et al., J. Phys. Chem. Ref. Data 11, Suppl. 2, 1982), ωB97M-V in SMD hydrates a lone HF 14 kJ/mol (43%) too weakly, and a water 4 kJ/mol (16%) too strongly, which by itself makes the side with HF too high.", "smiles": "F + [OH][Ga]([OH])(<-[OH2])[O][In]([OH])([OH])<-[OH2] >> [OH][Ga]([OH])(<-[OH2])[F] + [OH][In]([OH])([OH])<-[OH2]", "free_energy_at_25_C_kJ_per_mol": {"ωB97M-V": -8.2, "PBE0-D3(BJ)": -3.1, "r²SCAN-D4": -3.5, "LC-ωPBE-D3(BJ)": -7.9, "CCSD(T)": -7.7, "ωB97M-V in C-PCM": 2.6}, "energy_without_thermal_terms_by_ωB97M-V_kJ_per_mol": 22.5}, "starts_in_the_search": 11864, "series": ["Ga(OH)₂(H₂O) bound to a metal through O, in which what changes is the group that leaves", "Ga(OH)₂(H₂O)–OIn(OH)₂(H₂O) with each etchant"], "structures_ang": {"the separate cluster": ["O -1.987 -0.583 0.917", "Ga -0.627 -1.515 0.079", "O 0.881 -1.516 1.182", "O -0.945 -3.170 -0.645", "O -0.030 -0.272 -1.271", "In 0.489 1.699 -0.593", "O 1.682 2.751 -1.837", "O -1.184 2.180 0.454", "O 1.909 0.827 0.859", "H -1.589 1.315 0.685", "H 0.701 -1.820 2.084", "H -1.794 -3.199 -1.111", "H 0.607 -0.650 -1.900", "H 1.179 3.491 -2.214", "H -2.852 -0.763 0.518", "H 1.988 1.332 1.686", "H 1.570 -0.108 1.108"], "the reactants' complex": ["O 1.650 -0.502 -2.881", "In 0.534 0.086 -1.213", "O 0.817 -2.105 -0.573", "O 2.389 0.571 0.041", "O -0.576 0.285 0.664", "Ga -0.035 -0.429 2.313", "O 0.129 -2.257 1.953", "O 1.708 0.212 2.547", "O -1.268 0.059 3.590", "F -3.011 0.104 -0.224", "O -2.507 2.580 -1.175", "O -1.465 -0.702 -2.026", "O 0.134 2.114 -1.648", "H 1.817 0.277 -3.432", "H 1.731 -2.402 -0.705", "H 3.134 -0.013 -0.173", "H 2.215 0.456 1.032", "H 0.608 -2.257 0.404", "H 1.730 1.044 3.043", "H -1.552 0.224 0.466", "H -1.111 -0.396 4.431", "H -1.543 2.448 -1.377", "H -2.782 1.708 -0.809", "H -1.692 -0.284 -2.872", "H -2.186 -0.414 -1.365", "H 0.389 2.302 -2.563", "H 0.743 -2.707 2.552"], "saddle 1": ["O -2.357 1.484 -0.606", "In -0.422 -1.479 0.814", "O -1.325 -2.027 2.623", "O 1.650 -1.304 1.656", "O 0.479 -0.536 -0.978", "Ga 1.247 1.204 -1.088", "O -0.174 2.071 -1.978", "O 1.285 1.992 0.611", "O 2.731 1.336 -2.181", "F 3.134 0.020 0.245", "O -2.454 -1.161 -0.275", "O -0.789 0.672 1.542", "O -0.212 -3.400 -0.011", "H -1.578 1.782 -1.170", "H -1.354 -2.994 2.675", "H 2.305 -0.737 1.064", "H 1.661 -0.908 2.541", "H -0.003 3.015 -2.111", "H 2.086 1.620 1.020", "H -0.085 -0.708 -1.747", "H 3.436 0.892 -1.681", "H -2.492 -1.663 -1.105", "H -2.533 -0.200 -0.527", "H -1.489 1.071 0.977", "H 0.027 1.217 1.306", "H -3.094 2.083 -0.796", "H 0.319 -3.343 -0.819"], "intermediate 1": ["O -1.458 2.126 0.747", "In 0.740 1.431 0.526", "O 1.271 1.662 2.554", "O 1.318 3.300 -0.240", "O -0.081 -0.522 0.954", "Ga -0.050 -2.199 -0.167", "O -1.121 -1.226 -1.423", "O -0.819 -3.149 1.259", "O 1.842 -2.055 -0.313", "F -0.070 -3.745 -1.345", "O 0.193 0.985 -1.657", "O 2.656 0.360 -0.123", "O -3.042 0.312 -0.399", "H -3.521 -0.191 0.277", "H 1.570 2.572 2.702", "H -2.381 -0.330 -0.786", "H 1.602 3.860 0.497", "H -1.301 -1.765 -2.206", "H -0.925 -4.073 0.993", "H 0.085 -0.732 1.884", "H 2.185 -2.646 -0.998", "H -0.368 1.685 -2.025", "H -0.357 0.134 -1.686", "H 3.327 0.399 0.576", "H 2.407 -0.632 -0.224", "H -2.087 1.468 0.324", "H -1.616 2.973 0.300"], "saddle 2": ["O 1.404 2.064 2.161", "In 0.715 1.428 0.265", "O 1.741 2.879 -0.852", "O -0.147 0.801 -1.763", "O -0.534 -0.165 0.932", "Ga -0.156 -2.834 -0.461", "O -0.344 -1.773 -1.987", "O -1.597 -2.846 0.689", "O 1.514 -2.495 0.295", "F -0.064 -4.579 -1.067", "O -2.942 0.827 0.628", "O 2.395 -0.093 -0.156", "O -1.184 2.835 0.250", "H -1.160 -1.984 -2.466", "H 2.248 3.436 -0.244", "H -1.184 3.441 1.008", "H -0.220 -0.207 -1.864", "H 0.400 1.109 -2.502", "H -1.654 -1.930 1.015", "H -0.337 -0.319 1.868", "H 2.158 -3.170 0.032", "H -3.307 0.487 -0.202", "H -2.066 0.341 0.757", "H 3.172 0.059 0.405", "H 2.091 -1.042 0.033", "H -1.970 2.238 0.381", "H 1.027 1.492 2.846"], "the products' complex": ["O -1.268 2.268 1.201", "In 0.850 1.693 0.544", "O 1.838 3.386 1.199", "O 0.182 1.911 -1.416", "O 0.633 0.129 1.894", "Ga -0.249 -1.881 -1.597", "O -1.247 -0.349 -1.762", "O -1.034 -2.982 -0.322", "O 1.564 -1.547 -1.305", "F -0.327 -2.795 -3.201", "O -1.455 -1.564 1.974", "O 2.686 0.547 -0.269", "O -2.763 0.266 0.381", "H -1.571 3.094 0.792", "H 2.124 3.257 2.116", "H -2.270 0.014 -0.449", "H 0.947 1.888 -2.011", "H -0.690 0.474 -1.705", "H -0.574 -3.831 -0.238", "H 1.439 -0.408 1.890", "H 2.058 -2.361 -1.126", "H -0.670 -0.949 1.977", "H -1.289 -2.153 1.196", "H 2.295 -0.281 -0.707", "H 3.144 1.034 -0.973", "H -2.446 -0.406 1.033", "H -1.906 1.548 0.884"]}, "run_times": ["search by a learned potential (OrbMol-v2) plus a model of solvation (27 atoms): 858 s on 32 vCPUs (AMD EPYC).", "convergence of saddles, with the descents to their ends, by B3LYP-D4 in C-PCM water, in PySCF, 4 runs (27 atoms): 600 to 905 s each on 16 vCPUs (AMD EPYC, Intel Xeon).", "relaxation of the lowest candidates by B3LYP-D4 in C-PCM water, in PySCF, 5 runs (27 atoms): 335 to 569 s each on 16 vCPUs (AMD EPYC, Intel Xeon).", "search by a learned potential (OrbMol-v2) plus a model of solvation, 7 runs (10 to 27 atoms): 79 to 1,148 s each on 16 vCPUs (AMD EPYC, Intel Xeon).", "vibrations by B3LYP-D4 in C-PCM water, in PySCF, 6 runs (27 atoms): 663 to 1,129 s each on 32 vCPUs (AMD EPYC, Intel Xeon).", "def2-TZVPD single points in PySCF, in four functionals in SMD water, and in ωB97M-V also in C-PCM and a vacuum, 9 runs (27 atoms): 681 to 861 s each on 8 vCPUs (AMD EPYC, Intel Xeon).", "relaxation of the lowest candidates by B3LYP-D4 in C-PCM water, in PySCF, 6 runs (17 atoms): 57 to 318 s each on 8 vCPUs (AMD EPYC, Intel Xeon).", "vibrations by B3LYP-D4 in C-PCM water, in PySCF, 3 runs (17 atoms): 321 to 349 s each on 16 vCPUs (AMD EPYC, Intel Xeon).", "def2-TZVPD single points in PySCF, in four functionals in SMD water, and in ωB97M-V also in C-PCM and a vacuum, 7 runs (2 to 17 atoms): 11 to 508 s each on 4 vCPUs (AMD EPYC, Intel Xeon).", "relaxation of the lowest candidates by B3LYP-D4 in C-PCM water, in PySCF, 4 runs (2 to 10 atoms): 12 to 154 s each on 4 vCPUs (AMD EPYC, Intel Xeon).", "vibrations by B3LYP-D4 in C-PCM water, in PySCF, 4 runs (2 to 10 atoms): 7 to 196 s each on 4 vCPUs (AMD EPYC, Intel Xeon).", "search by a learned potential (OrbMol-v2) plus a model of solvation, 3 runs (2 to 10 atoms): 11 to 211 s each on 4 vCPUs (AMD EPYC)."]}